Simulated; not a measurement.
{"material": "amorphous Sc₀.₈Nb₀.₂O₁.₇ on 4H-SiC", "family": "amorphous insulators on GaN and silicon carbide", "design": {"channel": "4H-SiC", "host": "Sc", "guest": "Nb", "share": 0.2, "nitrogen": 0}, "what": "one periodic stack of amorphous Sc₀.₈Nb₀.₂O₁.₇ and 4H-SiC(0001), with two interfaces", "formula": "Nb7Sc29C120H24O73Si120", "method": "Quenched from the melt with the learned potential PET-MAD, and partly relaxed in r²SCAN with the channel's inner planes held. The barriers use this stack's line-up, HSE06 edges for the channel, and dielectric-dependent PBE0 edges for the vibrating glass. The channel is two mirrored halves, whose backs are capped with hydrogen and face each other across a gap.", "check_against_measurements": {"summary": "Barriers for holes were compared with 18 photoemission values from three groups, mostly of simple oxides on GaN. A change of insulator within one group's values was 0.63 eV off, against 1.03 eV for predicting no change, but among the metal oxides alone it was hardly better than predicting no change. Barriers for electrons failed the same check (1.6 eV off, no better than no change), and oxynitrides, the interface's own dipole and the other properties are unchecked.", "properties": {"barrier for holes": {"bar": "missed, with an error in a change of 0.63 eV, where 0.5 was allowed and predicting no change gives 1.03", "least_change_taken_as_resolved": "0.65 eV"}}, "failed": {"barrier for electrons": "an error in a change of 1.63 eV, against a bar of 0.50 and 1.60 for predicting no change"}}, "known_limit": "Against 12 measured cases on GaN and SiC, ten of this method's conduction edges were within about 0.8 eV, as often high as low. MgO's was about 3 eV too low, and that of an oxide of Al and Ti 1.5 eV too high. So a change in the barrier for electrons between insulators was no better than predicting none.", "caveats": ["By our own rule, a cell is partly crystallised if its cations' strongest Bragg peak is over half a perfect crystal's. Glassy ones have 0.15 to 0.4 of it, and some lie between.", "The hybrid's gaps of these glasses can miss those of real films by about 2 eV either way. Silica's is 9.9 eV against a measured 8.9 (Afanas'ev and Stesmans, 2000), and MgO's barriers on GaN are 2.3 eV for holes and 0.1 for electrons, against a measured 1.2 and 2.8 (Supardan and colleagues, 2019)."], "quench_ps": 13.8, "partly_crystallised": false, "strongest_bragg_peak_of_the_cations": 0.395, "barriers_ev": {"electrons": -0.033, "holes": 2.468}, "r2scan_gap_at_one_k_point_ev": 1.637, "largest_force_left_ev_angstrom": 0.036, "structure_from_learned_potential": {"lattice_angstrom": [[9.228, 5.328, 0.0], [-9.228, 5.328, 0.0], [0.0, 0.0, 43.746]], "sites_fractional": [["Si", 0.002, 0.503, 0.6268], ["Si", 0.1693, 0.8369, 0.6275], ["Si", 0.0036, 0.0043, 0.6259], ["Si", 0.1694, 0.3368, 0.6261], ["Si", 0.3397, 0.6699, 0.6277], ["Si", 0.3325, 0.1681, 0.6271], ["Si", 0.5028, 0.5044, 0.6277], ["Si", 0.6707, 0.8362, 0.6288], ["Si", 0.4997, 0.0064, 0.628], ["Si", 0.6717, 0.3347, 0.6258], ["Si", 0.8354, 0.6717, 0.6271], ["Si", 0.8348, 0.1694, 0.6257], ["C", 0.1708, 0.6694, 0.6133], ["C", 0.3337, 0.0029, 0.6123], ["C", 0.1691, 0.1696, 0.6115], ["C", 0.3373, 0.504, 0.6124], ["C", 0.5042, 0.8389, 0.6141], ["C", 0.5021, 0.3355, 0.6135], ["C", 0.6685, 0.6702, 0.6125], ["C", 0.8346, 0.0017, 0.6127], ["C", 0.6672, 0.1674, 0.6118], ["C", 0.8362, 0.5046, 0.6122], ["C", 0.0023, 0.8357, 0.6126], ["C", 0.0015, 0.3366, 0.6119], ["Si", 0.1675, 0.667, 0.5695], ["Si", 0.3332, 0.0004, 0.5692], ["Si", 0.1672, 0.167, 0.5688], ["Si", 0.3342, 0.501, 0.5692], ["Si", 0.5009, 0.8344, 0.5699], ["Si", 0.5001, 0.3337, 0.5695], ["Si", 0.6668, 0.6674, 0.5694], ["Si", 0.8331, 0.9998, 0.5692], ["Si", 0.6663, 0.1664, 0.5688], ["Si", 0.8338, 0.501, 0.569], ["Si", 0.0004, 0.8335, 0.5692], ["Si", 0.0002, 0.334, 0.5689], ["C", 0.1667, 0.5, 0.5546], ["C", 0.3333, 0.8333, 0.5546], ["C", 0.1667, 1.0, 0.5546], ["C", 0.3333, 0.3333, 0.5546], ["C", 0.5, 0.6667, 0.5546], ["C", 0.5, 0.1667, 0.5546], ["C", 0.6667, 0.5, 0.5546], ["C", 0.8333, 0.8333, 0.5546], ["C", 0.6667, 1.0, 0.5546], ["C", 0.8333, 0.3333, 0.5546], ["C", 0.0, 0.6667, 0.5546], ["C", 0.0, 0.1667, 0.5546], ["Si", 0.1667, 0.5, 0.5113], ["Si", 0.3333, 0.8333, 0.5113], ["Si", 0.1667, 1.0, 0.5113], ["Si", 0.3333, 0.3333, 0.5113], ["Si", 0.5, 0.6667, 0.5113], ["Si", 0.5, 0.1667, 0.5113], ["Si", 0.6667, 0.5, 0.5113], ["Si", 0.8333, 0.8333, 0.5113], ["Si", 0.6667, 1.0, 0.5113], ["Si", 0.8333, 0.3333, 0.5113], ["Si", 0.0, 0.6667, 0.5113], ["Si", 0.0, 0.1667, 0.5113], ["C", 0.1667, 0.6667, 0.4969], ["C", 0.3333, 0.0, 0.4969], ["C", 0.1667, 0.1667, 0.4969], ["C", 0.3333, 0.5, 0.4969], ["C", 0.5, 0.8333, 0.4969], ["C", 0.5, 0.3333, 0.4969], ["C", 0.6667, 0.6667, 0.4969], ["C", 0.8333, 0.0, 0.4969], ["C", 0.6667, 0.1667, 0.4969], ["C", 0.8333, 0.5, 0.4969], ["C", 0.0, 0.8333, 0.4969], ["C", 0.0, 0.3333, 0.4969], ["Si", 0.1667, 0.6667, 0.4538], ["Si", 0.3333, 0.0, 0.4538], ["Si", 0.1667, 0.1667, 0.4538], ["Si", 0.3333, 0.5, 0.4538], ["Si", 0.5, 0.8333, 0.4538], ["Si", 0.5, 0.3333, 0.4538], ["Si", 0.6667, 0.6667, 0.4538], ["Si", 0.8333, 0.0, 0.4538], ["Si", 0.6667, 0.1667, 0.4538], ["Si", 0.8333, 0.5, 0.4538], ["Si", 0.0, 0.8333, 0.4538], ["Si", 0.0, 0.3333, 0.4538], ["C", 1.0, 0.5, 0.4395], ["C", 0.1667, 0.8333, 0.4395], ["C", 0.0, 0.0, 0.4395], ["C", 0.1667, 0.3333, 0.4395], ["C", 0.3333, 0.6667, 0.4395], ["C", 0.3333, 0.1667, 0.4395], ["C", 0.5, 0.5, 0.4395], ["C", 0.6667, 0.8333, 0.4395], ["C", 0.5, 1.0, 0.4395], ["C", 0.6667, 0.3333, 0.4395], ["C", 0.8333, 0.6667, 0.4395], ["C", 0.8333, 0.1667, 0.4395], ["Si", 1.0, 0.5, 0.3962], ["Si", 0.1667, 0.8333, 0.3962], ["Si", 0.0, 0.0, 0.3962], ["Si", 0.1667, 0.3333, 0.3962], ["Si", 0.3333, 0.6667, 0.3962], ["Si", 0.3333, 0.1667, 0.3962], ["Si", 0.5, 0.5, 0.3962], ["Si", 0.6667, 0.8333, 0.3962], ["Si", 0.5, 1.0, 0.3962], ["Si", 0.6667, 0.3333, 0.3962], ["Si", 0.8333, 0.6667, 0.3962], ["Si", 0.8333, 0.1667, 0.3962], ["C", 0.1667, 0.6667, 0.3818], ["C", 0.3333, 0.0, 0.3818], ["C", 0.1667, 0.1667, 0.3818], ["C", 0.3333, 0.5, 0.3818], ["C", 0.5, 0.8333, 0.3818], ["C", 0.5, 0.3333, 0.3818], ["C", 0.6667, 0.6667, 0.3818], ["C", 0.8333, 0.0, 0.3818], ["C", 0.6667, 0.1667, 0.3818], ["C", 0.8333, 0.5, 0.3818], ["C", 0.0, 0.8333, 0.3818], ["C", 0.0, 0.3333, 0.3818], ["H", 0.1667, 0.6667, 0.3573], ["H", 0.3333, 0.0, 0.3573], ["H", 0.1667, 0.1667, 0.3573], ["H", 0.3333, 0.5, 0.3573], ["H", 0.5, 0.8333, 0.3573], ["H", 0.5, 0.3333, 0.3573], ["H", 0.6667, 0.6667, 0.3573], ["H", 0.8333, 0.0, 0.3573], ["H", 0.6667, 0.1667, 0.3573], ["H", 0.8333, 0.5, 0.3573], ["H", 0.0, 0.8333, 0.3573], ["H", 0.0, 0.3333, 0.3573], ["Si", 0.9987, 0.4985, 0.002], ["Si", 0.1592, 0.8324, 0.0021], ["Si", 0.002, 0.0038, 0.9991], ["Si", 0.1663, 0.3335, 0.9993], ["Si", 0.3316, 0.6721, 0.9993], ["Si", 0.3308, 0.1686, 0.9999], ["Si", 0.4975, 0.5011, 0.9995], ["Si", 0.6688, 0.8338, 0.9995], ["Si", 0.4953, 0.0021, 0.998], ["Si", 0.67, 0.3368, 0.9985], ["Si", 0.8307, 0.6662, 0.0], ["Si", 0.8298, 0.1641, 0.9986], ["C", 0.1649, 0.6671, 0.0153], ["C", 0.3308, 0.0009, 0.0142], ["C", 0.1661, 0.1686, 0.0146], ["C", 0.3311, 0.5029, 0.0136], ["C", 0.5008, 0.837, 0.0126], ["C", 0.5009, 0.3344, 0.0131], ["C", 0.6649, 0.6666, 0.0145], ["C", 0.8337, 0.0011, 0.0138], ["C", 0.6642, 0.1669, 0.0131], ["C", 0.833, 0.5012, 0.0147], ["C", 0.9942, 0.8347, 0.0148], ["C", 0.9976, 0.3301, 0.014], ["Si", 0.1666, 0.6665, 0.058], ["Si", 0.3335, 0.0006, 0.0574], ["Si", 0.1664, 0.167, 0.0575], ["Si", 0.3329, 0.5006, 0.0571], ["Si", 0.5002, 0.8341, 0.0568], ["Si", 0.5004, 0.3335, 0.0569], ["Si", 0.6664, 0.6668, 0.0574], ["Si", 0.8336, 0.0003, 0.0571], ["Si", 0.6661, 0.1666, 0.0568], ["Si", 0.8329, 0.5001, 0.0577], ["Si", 0.9984, 0.8337, 0.0577], ["Si", 0.9995, 0.3321, 0.0573], ["C", 0.1667, 0.5, 0.0718], ["C", 0.3333, 0.8333, 0.0718], ["C", 0.1667, 1.0, 0.0718], ["C", 0.3333, 0.3333, 0.0718], ["C", 0.5, 0.6667, 0.0718], ["C", 0.5, 0.1667, 0.0718], ["C", 0.6667, 0.5, 0.0718], ["C", 0.8333, 0.8333, 0.0718], ["C", 0.6667, 1.0, 0.0718], ["C", 0.8333, 0.3333, 0.0718], ["C", 0.0, 0.6667, 0.0718], ["C", 0.0, 0.1667, 0.0718], ["Si", 0.1667, 0.5, 0.1151], ["Si", 0.3333, 0.8333, 0.1151], ["Si", 0.1667, 1.0, 0.1151], ["Si", 0.3333, 0.3333, 0.1151], ["Si", 0.5, 0.6667, 0.1151], ["Si", 0.5, 0.1667, 0.1151], ["Si", 0.6667, 0.5, 0.1151], ["Si", 0.8333, 0.8333, 0.1151], ["Si", 0.6667, 1.0, 0.1151], ["Si", 0.8333, 0.3333, 0.1151], ["Si", 0.0, 0.6667, 0.1151], ["Si", 0.0, 0.1667, 0.1151], ["C", 0.1667, 0.6667, 0.1295], ["C", 0.3333, 0.0, 0.1295], ["C", 0.1667, 0.1667, 0.1295], ["C", 0.3333, 0.5, 0.1295], ["C", 0.5, 0.8333, 0.1295], ["C", 0.5, 0.3333, 0.1295], ["C", 0.6667, 0.6667, 0.1295], ["C", 0.8333, 0.0, 0.1295], ["C", 0.6667, 0.1667, 0.1295], ["C", 0.8333, 0.5, 0.1295], ["C", 0.0, 0.8333, 0.1295], ["C", 0.0, 0.3333, 0.1295], ["Si", 0.1667, 0.6667, 0.1727], ["Si", 0.3333, 0.0, 0.1727], ["Si", 0.1667, 0.1667, 0.1727], ["Si", 0.3333, 0.5, 0.1727], ["Si", 0.5, 0.8333, 0.1727], ["Si", 0.5, 0.3333, 0.1727], ["Si", 0.6667, 0.6667, 0.1727], ["Si", 0.8333, 0.0, 0.1727], ["Si", 0.6667, 0.1667, 0.1727], ["Si", 0.8333, 0.5, 0.1727], ["Si", 0.0, 0.8333, 0.1727], ["Si", 0.0, 0.3333, 0.1727], ["C", 1.0, 0.5, 0.1869], ["C", 0.1667, 0.8333, 0.1869], ["C", 0.0, 0.0, 0.1869], ["C", 0.1667, 0.3333, 0.1869], ["C", 0.3333, 0.6667, 0.1869], ["C", 0.3333, 0.1667, 0.1869], ["C", 0.5, 0.5, 0.1869], ["C", 0.6667, 0.8333, 0.1869], ["C", 0.5, 1.0, 0.1869], ["C", 0.6667, 0.3333, 0.1869], ["C", 0.8333, 0.6667, 0.1869], ["C", 0.8333, 0.1667, 0.1869], ["Si", 1.0, 0.5, 0.2302], ["Si", 0.1667, 0.8333, 0.2302], ["Si", 0.0, 0.0, 0.2302], ["Si", 0.1667, 0.3333, 0.2302], ["Si", 0.3333, 0.6667, 0.2302], ["Si", 0.3333, 0.1667, 0.2302], ["Si", 0.5, 0.5, 0.2302], ["Si", 0.6667, 0.8333, 0.2302], ["Si", 0.5, 1.0, 0.2302], ["Si", 0.6667, 0.3333, 0.2302], ["Si", 0.8333, 0.6667, 0.2302], ["Si", 0.8333, 0.1667, 0.2302], ["C", 0.1667, 0.6667, 0.2446], ["C", 0.3333, 0.0, 0.2446], ["C", 0.1667, 0.1667, 0.2446], ["C", 0.3333, 0.5, 0.2446], ["C", 0.5, 0.8333, 0.2446], ["C", 0.5, 0.3333, 0.2446], ["C", 0.6667, 0.6667, 0.2446], ["C", 0.8333, 0.0, 0.2446], ["C", 0.6667, 0.1667, 0.2446], ["C", 0.8333, 0.5, 0.2446], ["C", 0.0, 0.8333, 0.2446], ["C", 0.0, 0.3333, 0.2446], ["H", 0.1667, 0.6667, 0.2691], ["H", 0.3333, 0.0, 0.2691], ["H", 0.1667, 0.1667, 0.2691], ["H", 0.3333, 0.5, 0.2691], ["H", 0.5, 0.8333, 0.2691], ["H", 0.5, 0.3333, 0.2691], ["H", 0.6667, 0.6667, 0.2691], ["H", 0.8333, 0.0, 0.2691], ["H", 0.6667, 0.1667, 0.2691], ["H", 0.8333, 0.5, 0.2691], ["H", 0.0, 0.8333, 0.2691], ["H", 0.0, 0.3333, 0.2691], ["O", 0.7979, 0.4401, 0.7167], ["O", 0.6879, 0.8359, 0.8542], ["Sc", 0.6831, 0.4965, 0.6875], ["Sc", 0.1549, 0.4671, 0.7442], ["O", 0.5477, 0.992, 0.8499], ["Sc", 0.9702, 0.2872, 0.8808], ["O", 0.1689, 0.3371, 0.9615], ["Sc", 0.8236, 0.0633, 0.7456], ["O", 0.7465, 0.1781, 0.7261], ["O", 0.0938, 0.6553, 0.9148], ["O", 0.6076, 0.5708, 0.7212], ["Sc", 0.6761, 0.2988, 0.7521], ["O", 0.881, 0.1441, 0.8412], ["O", 0.8332, 0.1806, 0.6631], ["O", 0.0239, 0.3564, 0.7102], ["O", 0.8149, 0.147, 0.9608], ["O", 0.1741, 0.3329, 0.6626], ["O", 0.3452, 0.2688, 0.7808], ["O", 0.231, 0.3925, 0.8358], ["Sc", 0.3588, 0.4828, 0.8757], ["O", 0.1703, 0.4619, 0.8959], ["O", 0.2129, 0.9709, 0.78], ["O", 0.3182, 0.6831, 0.9616], ["O", 0.1137, 0.6288, 0.7312], ["O", 0.9333, 0.8485, 0.848], ["Nb", 0.3772, 0.0569, 0.6979], ["O", 0.0031, 0.4477, 0.8497], ["Sc", 0.1275, 0.8195, 0.7431], ["Sc", 0.3254, 0.5789, 0.8129], ["Sc", 0.1702, 0.5072, 0.9403], ["O", 0.671, 0.9979, 0.9076], ["O", 0.5447, 0.2018, 0.9001], ["O", 0.8301, 0.6764, 0.665], ["Nb", 0.855, 0.3207, 0.6935], ["O", 0.3236, 0.8791, 0.7169], ["O", 0.5587, 0.247, 0.8382], ["O", 0.2352, 0.0202, 0.9094], ["Sc", 0.4359, 0.4423, 0.7496], ["Sc", 0.9532, 0.5428, 0.8134], ["O", 0.3244, 0.3166, 0.9045], ["O", 0.556, 0.1333, 0.7818], ["O", 0.3159, 0.1726, 0.9626], ["Sc", 0.6801, 0.1489, 0.8167], ["O", 0.7346, 0.5518, 0.9026], ["Sc", 0.8661, 0.8729, 0.6951], ["Nb", 0.5372, 0.8515, 0.881], ["O", 0.3203, 0.1607, 0.6652], ["O", 0.35, 0.6715, 0.6659], ["Sc", 0.2752, 0.8678, 0.9344], ["Sc", 0.3951, 0.1417, 0.8015], ["Sc", 0.6841, 0.3743, 0.8749], ["Sc", 0.7618, 0.6968, 0.7538], ["Sc", 0.4078, 0.0583, 0.8712], ["O", 0.9785, 0.0639, 0.7211], ["Sc", 0.1646, 0.6364, 0.8732], ["Sc", 0.1541, 0.1849, 0.6912], ["Sc", 0.6128, 0.5229, 0.8119], ["O", 0.4819, 0.0072, 0.9599], ["Sc", 0.1513, 0.1384, 0.7582], ["O", 0.5633, 0.5458, 0.8566], ["Nb", 0.2001, 0.1611, 0.9276], ["O", 0.7359, 0.0072, 0.7911], ["O", 0.8105, 0.8163, 0.9061], ["O", 0.7162, 0.8462, 0.731], ["O", 0.9308, 0.7749, 0.7271], ["O", 0.0203, 0.152, 0.9084], ["O", 0.3642, 0.6732, 0.8543], ["O", 0.489, 0.0267, 0.6651], ["O", 0.6867, 0.832, 0.962], ["O", 0.9995, 0.4906, 0.9644], ["O", 0.7437, 0.7491, 0.8005], ["Nb", 0.7636, 0.7032, 0.8701], ["O", 0.7966, 0.5567, 0.8422], ["O", 0.6938, 0.3434, 0.9609], ["O", 0.2616, 0.0261, 0.8376], ["O", 0.3644, 0.5864, 0.7308], ["O", 0.0122, 0.0202, 0.9613], ["O", 0.6903, 0.3388, 0.6631], ["O", 0.832, 0.3421, 0.9035], ["O", 0.2459, 0.3094, 0.7297], ["O", 0.2059, 0.0374, 0.7197], ["O", 0.362, 0.8581, 0.8925], ["O", 0.0262, 0.2359, 0.7697], ["O", 0.6628, 0.472, 0.772], ["Sc", 0.6592, 0.1723, 0.9337], ["Sc", 0.5123, 0.6762, 0.6973], ["O", 0.469, 0.5595, 0.7892], ["O", 0.5144, 0.5149, 0.6653], ["O", 0.509, 0.678, 0.903], ["O", 0.9894, 0.7218, 0.7866], ["Sc", 0.8845, 0.5371, 0.9341], ["Nb", 0.0895, 0.8757, 0.8169], ["Nb", 0.8202, 0.9387, 0.8188], ["O", 0.0067, 0.0085, 0.6633], ["O", 0.8384, 0.3351, 0.7972], ["O", 0.1136, 0.7331, 0.8384], ["O", 0.677, 0.8309, 0.6667], ["O", 0.1401, 0.5206, 0.7914], ["Sc", 0.6469, 0.6531, 0.9366], ["O", 0.0024, 0.5057, 0.6647], ["O", 0.5, 0.5095, 0.9627], ["O", 0.8213, 0.6519, 0.9622], ["Sc", 0.8463, 0.9989, 0.9334], ["Sc", 0.0301, 0.3109, 0.8111], ["Sc", 0.1871, 0.6804, 0.6885], ["O", 0.5056, 0.2201, 0.7206], ["O", 0.1404, 0.8269, 0.9657], ["O", 0.0075, 0.0094, 0.8012], ["O", 0.1766, 0.8369, 0.6649]]}, "structure_after_r2scan": {"lattice_angstrom": [[9.228, 5.328, 0.0], [-9.228, 5.328, 0.0], [0.0, 0.0, 43.746]], "sites_fractional": [["Si", 0.0005, 0.5, 0.6265], ["Si", 0.1687, 0.835, 0.6272], ["Si", 0.0023, 0.0021, 0.6257], ["Si", 0.1687, 0.3345, 0.626], ["Si", 0.3385, 0.6672, 0.6272], ["Si", 0.3313, 0.1654, 0.6268], ["Si", 0.502, 0.5017, 0.6271], ["Si", 0.6695, 0.8335, 0.6286], ["Si", 0.4988, 0.0039, 0.6275], ["Si", 0.6708, 0.3322, 0.6255], ["Si", 0.8345, 0.6695, 0.6268], ["Si", 0.8338, 0.1671, 0.6254], ["C", 0.1696, 0.6671, 0.6133], ["C", 0.3329, 0.0008, 0.6121], ["C", 0.168, 0.1676, 0.6115], ["C", 0.3363, 0.5016, 0.6123], ["C", 0.5031, 0.8367, 0.6141], ["C", 0.5012, 0.333, 0.6135], ["C", 0.6677, 0.6681, 0.6123], ["C", 0.8336, 0.9997, 0.6127], ["C", 0.6666, 0.1653, 0.6116], ["C", 0.8353, 0.5026, 0.6121], ["C", 0.0017, 0.8341, 0.6126], ["C", 0.0009, 0.3344, 0.6119], ["Si", 0.1672, 0.6666, 0.5694], ["Si", 0.333, 0.0001, 0.5691], ["Si", 0.1669, 0.1666, 0.5687], ["Si", 0.3341, 0.5005, 0.5691], ["Si", 0.5008, 0.8341, 0.5698], ["Si", 0.4999, 0.3332, 0.5694], ["Si", 0.6667, 0.6671, 0.5692], ["Si", 0.8328, 0.9994, 0.5692], ["Si", 0.6662, 0.166, 0.5687], ["Si", 0.8338, 0.5007, 0.569], ["Si", 0.0003, 0.8332, 0.5692], ["Si", 0.0002, 0.3336, 0.5689], ["C", 0.1667, 0.5, 0.5546], ["C", 0.3333, 0.8333, 0.5546], ["C", 0.1667, 1.0, 0.5546], ["C", 0.3333, 0.3333, 0.5546], ["C", 0.5, 0.6667, 0.5546], ["C", 0.5, 0.1667, 0.5546], ["C", 0.6667, 0.5, 0.5546], ["C", 0.8333, 0.8333, 0.5546], ["C", 0.6667, 1.0, 0.5546], ["C", 0.8333, 0.3333, 0.5546], ["C", 0.0, 0.6667, 0.5546], ["C", 0.0, 0.1667, 0.5546], ["Si", 0.1667, 0.5, 0.5113], ["Si", 0.3333, 0.8333, 0.5113], ["Si", 0.1667, 1.0, 0.5113], ["Si", 0.3333, 0.3333, 0.5113], ["Si", 0.5, 0.6667, 0.5113], ["Si", 0.5, 0.1667, 0.5113], ["Si", 0.6667, 0.5, 0.5113], ["Si", 0.8333, 0.8333, 0.5113], ["Si", 0.6667, 1.0, 0.5113], ["Si", 0.8333, 0.3333, 0.5113], ["Si", 0.0, 0.6667, 0.5113], ["Si", 0.0, 0.1667, 0.5113], ["C", 0.1667, 0.6667, 0.4969], ["C", 0.3333, 0.0, 0.4969], ["C", 0.1667, 0.1667, 0.4969], ["C", 0.3333, 0.5, 0.4969], ["C", 0.5, 0.8333, 0.4969], ["C", 0.5, 0.3333, 0.4969], ["C", 0.6667, 0.6667, 0.4969], ["C", 0.8333, 0.0, 0.4969], ["C", 0.6667, 0.1667, 0.4969], ["C", 0.8333, 0.5, 0.4969], ["C", 0.0, 0.8333, 0.4969], ["C", 0.0, 0.3333, 0.4969], ["Si", 0.1667, 0.6667, 0.4538], ["Si", 0.3333, 0.0, 0.4538], ["Si", 0.1667, 0.1667, 0.4538], ["Si", 0.3333, 0.5, 0.4538], ["Si", 0.5, 0.8333, 0.4538], ["Si", 0.5, 0.3333, 0.4538], ["Si", 0.6667, 0.6667, 0.4538], ["Si", 0.8333, 0.0, 0.4538], ["Si", 0.6667, 0.1667, 0.4538], ["Si", 0.8333, 0.5, 0.4538], ["Si", 0.0, 0.8333, 0.4538], ["Si", 0.0, 0.3333, 0.4538], ["C", 1.0, 0.5, 0.4395], ["C", 0.1667, 0.8333, 0.4395], ["C", 0.0, 0.0, 0.4395], ["C", 0.1667, 0.3333, 0.4395], ["C", 0.3333, 0.6667, 0.4395], ["C", 0.3333, 0.1667, 0.4395], ["C", 0.5, 0.5, 0.4395], ["C", 0.6667, 0.8333, 0.4395], ["C", 0.5, 1.0, 0.4395], ["C", 0.6667, 0.3333, 0.4395], ["C", 0.8333, 0.6667, 0.4395], ["C", 0.8333, 0.1667, 0.4395], ["Si", 1.0, 0.5, 0.3962], ["Si", 0.1667, 0.8333, 0.3962], ["Si", 0.0, 0.0, 0.3962], ["Si", 0.1667, 0.3333, 0.3962], ["Si", 0.3333, 0.6667, 0.3962], ["Si", 0.3333, 0.1667, 0.3962], ["Si", 0.5, 0.5, 0.3962], ["Si", 0.6667, 0.8333, 0.3962], ["Si", 0.5, 1.0, 0.3962], ["Si", 0.6667, 0.3333, 0.3962], ["Si", 0.8333, 0.6667, 0.3962], ["Si", 0.8333, 0.1667, 0.3962], ["C", 0.1667, 0.6667, 0.3818], ["C", 0.3333, 0.0, 0.3818], ["C", 0.1667, 0.1667, 0.3818], ["C", 0.3333, 0.5, 0.3818], ["C", 0.5, 0.8333, 0.3818], ["C", 0.5, 0.3333, 0.3818], ["C", 0.6667, 0.6667, 0.3818], ["C", 0.8333, 0.0, 0.3818], ["C", 0.6667, 0.1667, 0.3818], ["C", 0.8333, 0.5, 0.3818], ["C", 0.0, 0.8333, 0.3818], ["C", 0.0, 0.3333, 0.3818], ["H", 0.1667, 0.6667, 0.3573], ["H", 0.3333, 0.0, 0.3573], ["H", 0.1667, 0.1667, 0.3573], ["H", 0.3333, 0.5, 0.3573], ["H", 0.5, 0.8333, 0.3573], ["H", 0.5, 0.3333, 0.3573], ["H", 0.6667, 0.6667, 0.3573], ["H", 0.8333, 0.0, 0.3573], ["H", 0.6667, 0.1667, 0.3573], ["H", 0.8333, 0.5, 0.3573], ["H", 0.0, 0.8333, 0.3573], ["H", 0.0, 0.3333, 0.3573], ["Si", 0.9987, 0.4962, 0.0023], ["Si", 0.159, 0.8305, 0.0018], ["Si", 0.0023, 0.0014, 0.9993], ["Si", 0.1655, 0.3311, 0.9995], ["Si", 0.3309, 0.6697, 0.9994], ["Si", 0.3304, 0.1665, 1.0], ["Si", 0.4965, 0.4985, 0.9996], ["Si", 0.6684, 0.8309, 0.9995], ["Si", 0.4949, 0.9993, 0.9984], ["Si", 0.6697, 0.3342, 0.9985], ["Si", 0.8306, 0.6635, 1.0], ["Si", 0.8296, 0.1614, 0.9987], ["C", 0.1647, 0.6656, 0.0152], ["C", 0.3304, 0.999, 0.0141], ["C", 0.1661, 0.1667, 0.0146], ["C", 0.3307, 0.501, 0.0136], ["C", 0.5006, 0.8344, 0.0126], ["C", 0.5006, 0.3324, 0.013], ["C", 0.6646, 0.6641, 0.0144], ["C", 0.8335, 0.9987, 0.0137], ["C", 0.6641, 0.1647, 0.0129], ["C", 0.8328, 0.4989, 0.0146], ["C", 0.9943, 0.8324, 0.0146], ["C", 0.997, 0.3279, 0.0141], ["Si", 0.1665, 0.6663, 0.0579], ["Si", 0.3332, 0.0002, 0.0574], ["Si", 0.1663, 0.1666, 0.0575], ["Si", 0.3327, 0.5003, 0.0571], ["Si", 0.5002, 0.8335, 0.0569], ["Si", 0.5004, 0.3331, 0.0569], ["Si", 0.6665, 0.6663, 0.0574], ["Si", 0.8336, 0.9998, 0.0572], ["Si", 0.666, 0.1662, 0.0568], ["Si", 0.8328, 0.4997, 0.0577], ["Si", 0.9983, 0.8332, 0.0576], ["Si", 0.9992, 0.3316, 0.0574], ["C", 0.1667, 0.5, 0.0718], ["C", 0.3333, 0.8333, 0.0718], ["C", 0.1667, 1.0, 0.0718], ["C", 0.3333, 0.3333, 0.0718], ["C", 0.5, 0.6667, 0.0718], ["C", 0.5, 0.1667, 0.0718], ["C", 0.6667, 0.5, 0.0718], ["C", 0.8333, 0.8333, 0.0718], ["C", 0.6667, 1.0, 0.0718], ["C", 0.8333, 0.3333, 0.0718], ["C", 0.0, 0.6667, 0.0718], ["C", 0.0, 0.1667, 0.0718], ["Si", 0.1667, 0.5, 0.1151], ["Si", 0.3333, 0.8333, 0.1151], ["Si", 0.1667, 1.0, 0.1151], ["Si", 0.3333, 0.3333, 0.1151], ["Si", 0.5, 0.6667, 0.1151], ["Si", 0.5, 0.1667, 0.1151], ["Si", 0.6667, 0.5, 0.1151], ["Si", 0.8333, 0.8333, 0.1151], ["Si", 0.6667, 1.0, 0.1151], ["Si", 0.8333, 0.3333, 0.1151], ["Si", 0.0, 0.6667, 0.1151], ["Si", 0.0, 0.1667, 0.1151], ["C", 0.1667, 0.6667, 0.1295], ["C", 0.3333, 0.0, 0.1295], ["C", 0.1667, 0.1667, 0.1295], ["C", 0.3333, 0.5, 0.1295], ["C", 0.5, 0.8333, 0.1295], ["C", 0.5, 0.3333, 0.1295], ["C", 0.6667, 0.6667, 0.1295], ["C", 0.8333, 0.0, 0.1295], ["C", 0.6667, 0.1667, 0.1295], ["C", 0.8333, 0.5, 0.1295], ["C", 0.0, 0.8333, 0.1295], ["C", 0.0, 0.3333, 0.1295], ["Si", 0.1667, 0.6667, 0.1727], ["Si", 0.3333, 0.0, 0.1727], ["Si", 0.1667, 0.1667, 0.1727], ["Si", 0.3333, 0.5, 0.1727], ["Si", 0.5, 0.8333, 0.1727], ["Si", 0.5, 0.3333, 0.1727], ["Si", 0.6667, 0.6667, 0.1727], ["Si", 0.8333, 0.0, 0.1727], ["Si", 0.6667, 0.1667, 0.1727], ["Si", 0.8333, 0.5, 0.1727], ["Si", 0.0, 0.8333, 0.1727], ["Si", 0.0, 0.3333, 0.1727], ["C", 1.0, 0.5, 0.1869], ["C", 0.1667, 0.8333, 0.1869], ["C", 0.0, 0.0, 0.1869], ["C", 0.1667, 0.3333, 0.1869], ["C", 0.3333, 0.6667, 0.1869], ["C", 0.3333, 0.1667, 0.1869], ["C", 0.5, 0.5, 0.1869], ["C", 0.6667, 0.8333, 0.1869], ["C", 0.5, 1.0, 0.1869], ["C", 0.6667, 0.3333, 0.1869], ["C", 0.8333, 0.6667, 0.1869], ["C", 0.8333, 0.1667, 0.1869], ["Si", 1.0, 0.5, 0.2302], ["Si", 0.1667, 0.8333, 0.2302], ["Si", 0.0, 0.0, 0.2302], ["Si", 0.1667, 0.3333, 0.2302], ["Si", 0.3333, 0.6667, 0.2302], ["Si", 0.3333, 0.1667, 0.2302], ["Si", 0.5, 0.5, 0.2302], ["Si", 0.6667, 0.8333, 0.2302], ["Si", 0.5, 1.0, 0.2302], ["Si", 0.6667, 0.3333, 0.2302], ["Si", 0.8333, 0.6667, 0.2302], ["Si", 0.8333, 0.1667, 0.2302], ["C", 0.1667, 0.6667, 0.2446], ["C", 0.3333, 0.0, 0.2446], ["C", 0.1667, 0.1667, 0.2446], ["C", 0.3333, 0.5, 0.2446], ["C", 0.5, 0.8333, 0.2446], ["C", 0.5, 0.3333, 0.2446], ["C", 0.6667, 0.6667, 0.2446], ["C", 0.8333, 0.0, 0.2446], ["C", 0.6667, 0.1667, 0.2446], ["C", 0.8333, 0.5, 0.2446], ["C", 0.0, 0.8333, 0.2446], ["C", 0.0, 0.3333, 0.2446], ["H", 0.1667, 0.6667, 0.2691], ["H", 0.3333, 0.0, 0.2691], ["H", 0.1667, 0.1667, 0.2691], ["H", 0.3333, 0.5, 0.2691], ["H", 0.5, 0.8333, 0.2691], ["H", 0.5, 0.3333, 0.2691], ["H", 0.6667, 0.6667, 0.2691], ["H", 0.8333, 0.0, 0.2691], ["H", 0.6667, 0.1667, 0.2691], ["H", 0.8333, 0.5, 0.2691], ["H", 0.0, 0.8333, 0.2691], ["H", 0.0, 0.3333, 0.2691], ["O", 0.794, 0.4324, 0.7165], ["O", 0.6869, 0.8248, 0.8541], ["Sc", 0.6829, 0.4923, 0.6871], ["Sc", 0.1542, 0.4591, 0.744], ["O", 0.5447, 0.9789, 0.8496], ["Sc", 0.9718, 0.2761, 0.8811], ["O", 0.1667, 0.3337, 0.9618], ["Sc", 0.8231, 0.0563, 0.7458], ["O", 0.7466, 0.1723, 0.7259], ["O", 0.0931, 0.6435, 0.9149], ["O", 0.6049, 0.5633, 0.7208], ["Sc", 0.6674, 0.2863, 0.7507], ["O", 0.8838, 0.1328, 0.8413], ["O", 0.8321, 0.1766, 0.6628], ["O", 0.0225, 0.3479, 0.7099], ["O", 0.8147, 0.1416, 0.9608], ["O", 0.174, 0.3308, 0.6625], ["O", 0.3428, 0.2562, 0.7802], ["O", 0.2318, 0.3838, 0.8357], ["Sc", 0.3582, 0.4712, 0.8756], ["O", 0.1709, 0.4522, 0.8959], ["O", 0.2129, 0.9572, 0.7802], ["O", 0.3159, 0.6801, 0.9614], ["O", 0.1108, 0.6191, 0.7309], ["O", 0.9305, 0.834, 0.8476], ["Nb", 0.3711, 0.046, 0.6969], ["O", 0.0032, 0.4367, 0.8498], ["Sc", 0.124, 0.8083, 0.7431], ["Sc", 0.3243, 0.5709, 0.8131], ["Sc", 0.1683, 0.5002, 0.9403], ["O", 0.67, 0.9879, 0.9076], ["O", 0.5461, 0.1918, 0.9001], ["O", 0.829, 0.6723, 0.6648], ["Nb", 0.8546, 0.3157, 0.6931], ["O", 0.3194, 0.8688, 0.716], ["O", 0.5569, 0.2329, 0.8386], ["O", 0.2365, 0.0101, 0.9095], ["Sc", 0.4342, 0.4332, 0.7496], ["Sc", 0.952, 0.5303, 0.8135], ["O", 0.3226, 0.3042, 0.904], ["O", 0.5543, 0.1232, 0.7816], ["O", 0.317, 0.1688, 0.9625], ["Sc", 0.6769, 0.1373, 0.8165], ["O", 0.7339, 0.5404, 0.9024], ["Sc", 0.8646, 0.8672, 0.6947], ["Nb", 0.5368, 0.8419, 0.8809], ["O", 0.3168, 0.1548, 0.6649], ["O", 0.3473, 0.667, 0.6654], ["Sc", 0.2799, 0.853, 0.9358], ["Sc", 0.3928, 0.1312, 0.8017], ["Sc", 0.6868, 0.3618, 0.875], ["Sc", 0.7592, 0.6903, 0.7532], ["Sc", 0.4052, 0.0476, 0.8717], ["O", 0.9771, 0.0574, 0.7208], ["Sc", 0.1626, 0.6246, 0.8733], ["Sc", 0.1515, 0.181, 0.6907], ["Sc", 0.6143, 0.5174, 0.8113], ["O", 0.482, 0.0016, 0.9602], ["Sc", 0.149, 0.1275, 0.7574], ["O", 0.5629, 0.5371, 0.8561], ["Nb", 0.2004, 0.149, 0.9276], ["O", 0.7342, 0.9955, 0.7915], ["O", 0.811, 0.8075, 0.9059], ["O", 0.7178, 0.8399, 0.7311], ["O", 0.9295, 0.7674, 0.7269], ["O", 0.02, 0.1411, 0.9084], ["O", 0.3634, 0.6635, 0.8546], ["O", 0.4868, 0.0216, 0.6647], ["O", 0.686, 0.8262, 0.9619], ["O", 1.0, 0.4868, 0.9646], ["O", 0.7415, 0.7397, 0.7999], ["Nb", 0.7615, 0.6914, 0.8705], ["O", 0.7943, 0.5436, 0.8419], ["O", 0.6943, 0.339, 0.9607], ["O", 0.2592, 0.0151, 0.8377], ["O", 0.3624, 0.5776, 0.73], ["O", 0.0128, 0.0155, 0.9614], ["O", 0.6896, 0.3352, 0.6629], ["O", 0.8329, 0.3311, 0.9035], ["O", 0.2435, 0.3011, 0.7297], ["O", 0.2016, 0.0276, 0.7194], ["O", 0.3631, 0.8485, 0.8931], ["O", 0.0235, 0.2242, 0.7696], ["O", 0.6567, 0.4601, 0.7713], ["Sc", 0.6586, 0.1645, 0.9345], ["Sc", 0.507, 0.6651, 0.6959], ["O", 0.465, 0.5481, 0.7891], ["O", 0.5134, 0.5099, 0.6649], ["O", 0.5115, 0.6679, 0.9026], ["O", 0.9871, 0.7094, 0.7867], ["Sc", 0.8825, 0.5291, 0.9348], ["Nb", 0.0889, 0.8637, 0.8168], ["Nb", 0.8201, 0.9288, 0.819], ["O", 0.0043, 0.0055, 0.6631], ["O", 0.8391, 0.3228, 0.7982], ["O", 0.1151, 0.7216, 0.8379], ["O", 0.6748, 0.8255, 0.6666], ["O", 0.1393, 0.5095, 0.7911], ["Sc", 0.6452, 0.6456, 0.9371], ["O", 0.9998, 0.5005, 0.6646], ["O", 0.4966, 0.5046, 0.9626], ["O", 0.8204, 0.6466, 0.962], ["Sc", 0.846, 0.9918, 0.934], ["Sc", 0.03, 0.3002, 0.8111], ["Sc", 0.1841, 0.6742, 0.6879], ["O", 0.4995, 0.2088, 0.7199], ["O", 0.1411, 0.825, 0.9653], ["O", 0.0047, 0.995, 0.8005], ["O", 0.1773, 0.8345, 0.6647]]}, "definitions": "The barrier for holes is the channel's valence edge less the insulator's, and that for electrons is the insulator's conduction edge less the channel's. By our own rule, the glass's valence edge passes over one filled level for every 20 anions, which in oxides usually puts it 0.2 to 0.7 eV under the highest, and with nitrogen can put it further. Its conduction edge passes over up to as many empty levels that are spread over fewer than ten atoms.", "run_times": ["r²SCAN and HSE06 on the channel's crystal (8 atoms): 8 s on 16 vCPUs (Intel Xeon).", "melt, quench and vibrations of the glass with PET-MAD, 6 runs (108 atoms): 2,754 to 2,903 s each on 4 vCPUs (AMD EPYC).", "r²SCAN relaxation of the glass in the DFT code, 6 runs (108 atoms): 147 to 1,071 s each on 16 vCPUs (AMD EPYC, Intel Xeon).", "levels of the glass in the DFT code, once with HSE06 and twice with dielectric-dependent PBE0, 6 runs (108 atoms): 247 to 573 s each on 16 vCPUs (AMD EPYC, Intel Xeon).", "melt and quench of the insulator on the channel with PET-MAD, 10 runs (277 atoms): 581 to 1,814 s each on 16 vCPUs (AMD EPYC, Intel Xeon).", "r²SCAN relaxation of the stack in the DFT code, 10 runs (373 atoms): 187 to 442 s each on 16 vCPUs (Intel Xeon)."]}